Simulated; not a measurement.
{"formula": "EuMgCdAs2", "space_group": "P3m1", "property": "band gap", "method": {"name": "HSE06, without phonons or spin–orbit coupling", "program": "our DFT code", "known_error": "In our tests on three rock-salt chalcogenides of divalent europium, HSE06's gap was 1 to 1.5 eV narrower than the measured one, and we have no test on its other compounds."}, "notes": ["With divalent europium this gap depends on the code: VASP's is usually about 0.3 eV narrower than our DFT code's.", "HSE06 with spin–orbit coupling isn't set up here for magnets.", "The remaining notes are on the crystal's structure and ground state.", "r²SCAN can make the volume of a compound of divalent Eu 5% too small.", "r²SCAN can choose the wrong magnetic order in a metal."], "caution": "The crystal's structure or ground state is in some doubt; see the notes after the results.", "structure": {"cell": {"a": 4.423, "c": 7.267}, "sites": [["Eu", "1a", 0, 0, 0], ["Mg", "1b", "1/3", "2/3", 0.372], ["Cd", "1c", "2/3", "1/3", 0.6345], ["As", "1b", "1/3", "2/3", 0.7532], ["As", "1c", "2/3", "1/3", 0.2537]], "relaxed_in": "r²SCAN", "starting_structure": "a calculated one from the Open Quantum Materials Database"}, "values": {"band_gap_eV": 0.85, "gap_type": "direct", "valence_top_at": "Γ", "conduction_bottom_at": "Γ", "least_direct_gap_eV": 0.85, "band_gap_with_spin_orbit_eV": null}, "ground_state": {"method": "r²SCAN", "program": "our DFT code", "energy_above_hull_meV_per_atom": 0, "band_gap_eV": 0.0, "magnetic_order": "ferromagnetic", "kind_of_order_is_decided_in_this_method": false}, "notes_on_the_results": {"notes": ["Both edges belong to the majority spin.", "The structure was relaxed as a metal's, since r²SCAN leaves it no gap.", "The remaining notes are on the crystal's structure and ground state.", "The magnetic order is undecided, since the lowest states are too close to rank with confidence.", "r²SCAN puts europium's filled 4f states too high, which often closes a gap, and then makes its magnetic order unreliable. In that functional the crystal's electrons nearly fill whole bands, so the real one may well be a semiconductor."]}, "run_times": {"this_property": ["Our DFT code, HSE06 single point with band energies, 3 runs (5 atoms, 144 k-points, spin-polarised): from 30 s (bands at 1 k-point) to 61 s (bands at 4 k-points) on 16 vCPUs, summing to 2.3 min.", "Our DFT code, PBEsol+U single point, 2 runs (5 atoms, 36 k-points, spin-polarised): 5 to 12 s each on 4 vCPUs (Intel Xeon).", "Our DFT code, PBEsol+U search for the lowest filling of the orbitals (5 atoms, 36 k-points, spin-polarised, light settings): 11 s on 4 vCPUs (Intel Xeon).", "Together these used 38 vCPU-minutes."]}}